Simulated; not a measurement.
{"formula": "YP5", "space_group": "P2_1/m", "property": "Raman spectrum", "method": {"name": "harmonic modes at Γ, from force constants, Born charges and Raman tensors by perturbation theory in r²SCAN, with Placzek's formula for a powder's areas at 532 nm and 300 K, off resonance", "program": "The DFT code, with our own scripts for the modes, their symmetries and their areas", "known_error": "In our tests on 40 insulators, half of 110 measured Raman lines were met within 1.4%, and nine in ten within 7%; the line of largest area was the one that is measured strongest in 8 of 10 crystals (whose spectra we took from memory), and no efficiency was set against a measured one."}, "notes": ["Strongest means of largest area. Widths aren't calculated, and a narrow line may stand taller.", "Only a few kinds of bond are examined in naming a mode's motion, so it may also stretch others."], "caution": "Some of these results are doubtful; see the notes after them.", "structure": {"cell": {"a": 4.97, "b": 9.419, "c": 5.367, "beta": 102.24}, "sites": [["Y", "2e", 0.003, 0.25, 0.3475], ["P", "2e", 0.2809, 0.25, 0.8936], ["P", "4f", 0.2881, 0.5287, 0.4035], ["P", "4f", 0.3847, 0.5919, 0.0456]], "relaxed_in": "r²SCAN", "starting_structure": "a calculated one from the Materials Project"}, "values": {"lines_allowed_by_symmetry": 18, "strongest_line_cm-1": 441, "strongest_line_percent_of_area": 46, "strongest_line_efficiency_1e-9_per_cm_per_sr": 8300, "total_efficiency_1e-9_per_cm_per_sr": 18000, "lines": [{"frequency_cm-1": 104, "symmetry": "Ag", "area_percent_of_strongest": 4, "kinetic_energy_and_motion": "Y 89%"}, {"frequency_cm-1": 114, "symmetry": "Ag", "area_percent_of_strongest": 3, "kinetic_energy_and_motion": "Y 71%, P 29%"}, {"frequency_cm-1": 149, "symmetry": "Ag", "area_percent_of_strongest": 16, "kinetic_energy_and_motion": "P 94%"}, {"frequency_cm-1": 159, "symmetry": "Bg", "area_percent_of_strongest": "<1", "kinetic_energy_and_motion": "Y 91%"}, {"frequency_cm-1": 208, "symmetry": "Bg", "area_percent_of_strongest": "<1", "kinetic_energy_and_motion": "P 94%"}, {"frequency_cm-1": 232, "symmetry": "Ag", "area_percent_of_strongest": 7, "kinetic_energy_and_motion": "P 76%, Y 24%"}, {"frequency_cm-1": 258, "symmetry": "Bg", "area_percent_of_strongest": "<1", "kinetic_energy_and_motion": "P 98%"}, {"frequency_cm-1": 277, "symmetry": "Ag", "area_percent_of_strongest": 2, "kinetic_energy_and_motion": "P 94%"}, {"frequency_cm-1": 293, "symmetry": "Bg", "area_percent_of_strongest": "<1", "kinetic_energy_and_motion": "P 99%"}, {"frequency_cm-1": 305, "symmetry": "Ag", "area_percent_of_strongest": 4, "kinetic_energy_and_motion": "P 97%"}, {"frequency_cm-1": 404, "symmetry": "Bg", "area_percent_of_strongest": 4, "kinetic_energy_and_motion": "P 99%; stretches P–P"}, {"frequency_cm-1": 441, "symmetry": "Ag", "area_percent_of_strongest": 100, "kinetic_energy_and_motion": "P 100%; stretches P–P"}, {"frequency_cm-1": 441, "symmetry": "Bg", "area_percent_of_strongest": 2, "kinetic_energy_and_motion": "P 100%; stretches P–P"}, {"frequency_cm-1": 447, "symmetry": "Ag", "area_percent_of_strongest": 18, "kinetic_energy_and_motion": "P 100%; stretches P–P"}, {"frequency_cm-1": 466, "symmetry": "Bg", "area_percent_of_strongest": 5, "kinetic_energy_and_motion": "P 100%; stretches P–P"}, {"frequency_cm-1": 475, "symmetry": "Ag", "area_percent_of_strongest": 15, "kinetic_energy_and_motion": "P 100%; stretches P–P"}, {"frequency_cm-1": 482, "symmetry": "Bg", "area_percent_of_strongest": "<1", "kinetic_energy_and_motion": "P 100%; stretches P–P"}, {"frequency_cm-1": 506, "symmetry": "Ag", "area_percent_of_strongest": 34, "kinetic_energy_and_motion": "P 100%; stretches P–P"}], "optical_modes_by_where_symmetry_allows_them": {"Raman": "10Ag + 8Bg", "infrared": "7Au + 8Bu"}, "mean_electronic_permittivity": 11.35}, "ground_state": {"method": "r²SCAN", "program": "dft", "energy_above_hull_meV_per_atom": 0, "magnetic_order": "none"}, "notes_on_the_results": {"notes": ["In the vibration at 441 cm⁻¹, with the largest move of an atom taken as 0.1 Å, the first-order changes of length include 0.00 to +0.12 Å for P–P (2.16 to 2.21 Å long, and changing most at 2.21) and −0.07 to −0.04 Å for Y–P (2.94 to 3.04 Å long, and changing most at 2.94).", "For the three strongest lines, the sites with at least 15% of the kinetic energy are: P2 (48%), P3 (33%) and P1 (19%) in the Ag line at 441 cm⁻¹; P3 (71%) and P2 (18%) in the Ag line at 506 cm⁻¹; P2 (73%) and P3 (20%) in the Ag line at 447 cm⁻¹. An element's sites are numbered in the structure's order.", "With a least direct gap of only 0.98 eV in r²SCAN, the Raman strengths are rough, and in our test a gap of 1.2 eV gave ZnO the wrong strongest line. They grow fast as a gap narrows, so any error in the gap shows in them, and a laser of 2.33 eV that is near the real gap, or above it, gives other strengths, by resonance.", "A separate calculation of its harmonic spectrum, by frozen waves, found no imaginary mode at its own wavevectors.", "The remaining notes are on the crystal's structure and ground state.", "In r²SCAN, a gap as narrow as this crystal's is often half the real one, or less."]}, "run_times": {"this_property": ["r²SCAN DFPT Γ-point phonons, permittivity and Born charges with their ground state (12 atoms, 108 k-points, further k-points of its own for the field's response): 1.8 min on 16 vCPUs (AMD EPYC).", "r²SCAN DFPT Raman tensors and χ⁽²⁾ with their ground state (12 atoms, 75 k-points, 360-point k-mesh for the density and further k-points of its own for the field's response): 3.1 min on 16 vCPUs (AMD EPYC).", "Together these used 79 vCPU-minutes."]}}